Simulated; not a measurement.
{"formula": "Na3Bi2SbTe6", "space_group": "C2/m", "property": "relaxed structure and formation energy", "method": {"name": "r²SCAN+rVV10", "program": "dft"}, "notes": ["A learned potential took the relaxation's first steps, and DFT finished it. No distortion of lower symmetry was looked for, except any that an order of spins or orbitals brings, so the crystal may be unstable against one.", "The values with spin–orbit coupling rest on a further run, with no atom moved. All the others leave it out. In our tests on four compounds of Pb, formation energies lay 0.12 eV per atom below measured enthalpies on average without the coupling, and 0.03 below with it.", "The hull is built from a list of measured and predicted phases of these elements, in the same method. Most of those were relaxed by a learned potential and then loosely by DFT, which in a few left the potential's cell as it was.", "Without spin–orbit coupling, which lowers free atoms of Tl, Pb, Bi and Po, the cohesive energy is too high.", "A label such as Na1 counts that element's sites, in the structure's order.", "Our list of phases has no other structure of this formula, so none was compared.", "Its two gaps alone don't show whether spin–orbit coupling has inverted the bands.", "Without spin–orbit coupling, the gap in r²SCAN+rVV10 of a compound of Pb, Bi or Po can be far wider than the real one, as it is in PbTe and Bi₂Te₃.", "With spin–orbit coupling a gap in r²SCAN+rVV10 is usually too narrow, unless the bands are inverted, so it needn't be nearer the real one than the gap without."], "values": {"formation_energy_eV_per_atom": -0.605, "energy_above_hull_meV_per_atom": 1, "cohesive_energy_eV_per_atom": 2.8, "band_gap_eV": 1.18, "gap_is_direct": false, "least_direct_gap_eV": 1.34, "density_g_per_cm3": 5.96, "volume_Å3_per_atom": 31.9, "magnetic_order": "none", "formation_energy_with_spin_orbit_eV_per_atom": -0.56, "band_gap_with_spin_orbit_eV": 0.62, "least_direct_gap_with_spin_orbit_eV": 0.7, "dimensions_of_bonding": 3, "is_polar": false, "nearest_neighbours_Å": {"Sb–Te": 3.08, "Bi–Te": 3.14, "Na–Te": 3.21}, "neighbours": {"Na1": "6 Te (4 at 3.21 and 2 at 3.26 Å) [NaTe₆ octahedron, angles 85 to 95°]", "Na2": "6 Te (2 at 3.21, 2 at 3.23 and 2 at 3.24 Å) [NaTe₆ octahedron, angles 85 to 94°]", "Bi": "6 Te at 3.14 Å [BiTe₆ octahedron]", "Sb": "6 Te at 3.08 Å [SbTe₆ octahedron]", "Te1": "1 Sb at 3.08 Å, 2 Bi at 3.14 Å and 3 Na (2 at 3.23 and 1 at 3.26 Å)", "Te2": "1 Sb at 3.08 Å, 2 Bi at 3.14 Å and 3 Na (2 at 3.21 and 1 at 3.24 Å)"}, "lowest_mixture_of_other_formulas": [{"formula": "NaBiTe2", "space_group": "R-3m", "share_of_atoms": 0.667, "formation_energy_eV_per_atom": -0.643, "structure_is_from": "the Materials Project"}, {"formula": "NaSbTe2", "space_group": "R-3m", "share_of_atoms": 0.333, "formation_energy_eV_per_atom": -0.532, "structure_is_from": "the Materials Project"}], "energy_above_that_mixture_meV_per_atom": 1}, "structure": {"cell": {"a": 7.672, "b": 13.288, "c": 7.932, "beta": 108.79}, "sites": [["Na", "2a", 0, 0, 0], ["Na", "4g", 0, 0.3311, 0], ["Bi", "4h", 0, 0.1662, 0.5], ["Sb", "2d", 0, 0.5, 0.5], ["Te", "4i", 0.2521, 0, 0.7385], ["Te", "8j", 0.2431, 0.3363, 0.7384]], "relaxed_in": "r²SCAN+rVV10", "before_relaxation": {"source": "a calculated one from the Alexandria database", "space_group": "C2/m", "cell": {"a": 7.759, "b": 13.443, "c": 8.074, "beta": 108.69}, "sites": [["Na", "2a", 0, 0, 0], ["Na", "4g", 0, 0.3311, 0], ["Bi", "4h", 0, 0.1662, 0.5], ["Sb", "2d", 0, 0.5, 0.5], ["Te", "4i", 0.2512, 0, 0.7348], ["Te", "8j", 0.2418, 0.3364, 0.7346]]}}, "notes_on_the_results": {"notes": ["Through its 6 Te, each Na shares edges with 6 Na, 4 Bi and 2 Sb, and corners with 4 Bi and 2 Sb. Through its 6 Te, Bi shares edges with 6 Na, 3 Bi and 3 Sb, and corners with 6 Na. Through its 6 Te, Sb shares edges with 6 Na and 6 Bi, and corners with 6 Na.", "The formation energy is relative to bcc Na, rhombohedral Bi, rhombohedral Sb and trigonal Te.", "No moments survive from a start with parallel spins.", "The band gap is indirect, from a point near k = (0.22, 0.23, 0.26) to the zone-boundary point k = (0, 0, 0.5). At their nearest, the two edges' k-points lie 0.25 Å⁻¹ apart. The least direct gap lies at the zone-boundary point k = (0, 0, 0.5). Here k is in the reciprocal axes of the conventional cell."], "on_the_method": {"known_error": "On compounds with a large volume per atom in our tests, it missed measured formation enthalpies by 0.06 eV per atom and volumes by 1.7% on average. Its competing phases and elements may have used any of our builds. Put on one zero, their energies agreed within 0.13 meV per atom in nine of ten, but about one magnetic run in fifty ended in another state."}}, "run_times": {"relaxation_and_ground_state": ["The learned potential PET-MAD, first guess at the structure, which DFT may not use (12 atoms): 11 s on 4 vCPUs (AMD EPYC).", "r²SCAN+rVV10 single point, 2 runs (12 atoms, 3×3×3 k-mesh): 8 s and 21 s (spin-polarised) on 4 vCPUs (Intel Xeon).", "r²SCAN+rVV10 single point (12 atoms, 96 k-points): 8 s on 16 vCPUs (Intel Xeon).", "r²SCAN+rVV10 relaxation (12 atoms, 3×3×3 k-mesh, 6 steps): 6 s on 16 vCPUs (AMD EPYC).", "r²SCAN+rVV10 single point with band energies, 2 runs (12 atoms, 3×3×3 k-mesh): 5 s (bands at 37 k-points) and 6 s (bands at 73 k-points) on 16 vCPUs (AMD EPYC).", "r²SCAN+rVV10 single point with band energies (12 atoms, 3×3×3 k-mesh, bands at 15 k-points): 10 s on 4 vCPUs (Intel Xeon).", "r²SCAN+rVV10+SOC single point with band energies, 2 runs (12 atoms, 3×3×3 k-mesh): 17 s (bands at 12 k-points) and 21 s (with a search for the band edges over many further k-points) on 16 vCPUs (Intel Xeon).", "Together these used 20 vCPU-minutes."]}}